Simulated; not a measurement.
{"formula": "V3Mo3Ru", "space_group": "P2_1/m", "property": "Mössbauer parameters", "of": {"nucleus": "99Ru"}, "method": {"name": "r²SCAN", "program": "dft", "known_error": "In our tests its isomer shifts missed 11 measured ones by 0.06 mm/s on average, of a range of 1.9."}, "notes": ["The parameters are for atoms at rest. Velocities are for the γ ray of 89.4 keV. The coupling is eQVzz, for the excited level's tabulated quadrupole moment Q of +231 mb (Stone, IAEA, INDC(NDS)-0833, 2021).", "The isomer shift is against Ru metal, from the density at the nucleus by a straight line that is fitted to the measured shifts of 11 sites. Four of those are complex ions, which we calculated in salts of our own choice. We haven't compared this nucleus's calculated couplings with measured ones."], "caution": "Some of these results are doubtful; see the notes after them.", "structure": {"cell": {"a": 6.677, "b": 4.303, "c": 7.5, "beta": 112.12}, "sites": [["V", "2e", 0.0708, 0.25, 0.1098], ["V", "2e", 0.3537, 0.25, 0.5336], ["V", "2e", 0.9273, 0.25, 0.3954], ["Mo", "2e", 0.2091, 0.25, 0.8161], ["Mo", "2e", 0.4984, 0.25, 0.2555], ["Mo", "2e", 0.6495, 0.25, 0.9659], ["Ru", "2e", 0.7862, 0.25, 0.6735]], "relaxed_in": "r²SCAN", "starting_structure": "a calculated one from the Alexandria database"}, "values": {"sites": {"Ru": {"isomer_shift_mm_per_s": 0.18, "quadrupole_coupling_mm_per_s": -0.07, "Vzz_1e21_V_per_m2": -0.88, "asymmetry": 0.17, "Vzz_axis": "along its bonds to Mo and V"}}}, "ground_state": {"method": "r²SCAN", "program": "dft", "energy_above_hull_meV_per_atom": 52, "magnetic_order": "none"}, "notes_on_the_results": {"notes": ["At Ru, a coarser mesh of k-points changes the quadrupole coupling by 0.01 mm/s.", "By Löwdin's projections, Ru's d orbitals hold 7.26 electrons, and dxy + dx²−y² − (dxz + dyz)/2 − dz² is +0.01, with z along the axis of Vzz. These counts move charge from anions to cations, so they compare only between sites with like neighbours, and to about 0.03 electron. A positive imbalance makes Vzz more positive, but uneven p orbitals, which aren't counted, often outweigh it."]}, "run_times": {"this_property": ["r²SCAN single point with electric field gradients, 2 runs (14 atoms): 21 s (490 k-points) and 25 s (960 k-points) on 16 vCPUs (AMD EPYC).", "r²SCAN single point (14 atoms, 490 k-points): 23 s on 16 vCPUs (AMD EPYC).", "Together these used 18 vCPU-minutes."]}}